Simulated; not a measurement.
{"formula": "Cu3TaS4", "space_group": "P-43m", "property": "point defect", "of": {"defect": "Ta vacancy"}, "method": {"name": "HSE06 supercell at one k-point, with the atoms held where r²SCAN left them after a search in PBEsol, and corrected for its size", "program": "VASP 6.6.1, with our DFT code for the band gap and the permittivities, and pydefect 0.10.1 for the correction"}, "notes": ["Each charge's spin was chosen at a k-point that splits degenerate levels, and in PBEsol unless another came close there, so a higher one may be the true one. Only the nearest neighbours are listed, so longer bonds may be left out.", "The remaining notes are on the crystal's structure and ground state.", "r²SCAN puts Cu's and Ag's filled d levels too high, so such a compound's gap is typically 0.6 to 1.1 eV too narrow, and can close."], "caution": "Some of these results are doubtful; see the notes after them.", "values": {"host_band_gap_eV": 2.92, "stable_charges": [0, -1, -2, -3], "further_charges_may_be_stable": true, "transition_levels": [{"charges": "0/-1", "above_valence_band_eV": 0.91, "below_conduction_band_eV": 2.01}, {"charges": "-1/-2", "above_valence_band_eV": 1.86, "below_conduction_band_eV": 1.06}, {"charges": "-2/-3", "above_valence_band_eV": 2.72, "below_conduction_band_eV": 0.2}]}, "structure": {"cell": {"a": 5.493}, "sites": [["Cu", "3c", 0, 0.5, 0.5], ["Ta", "1b", 0.5, 0.5, 0.5], ["S", "4e", 0.2576, 0.2576, 0.2576]], "relaxed_in": "r²SCAN", "starting_structure": "a calculated one from the Materials Project"}, "ground_state": {"method": "r²SCAN", "program": "our DFT code", "energy_above_hull_meV_per_atom": 0, "magnetic_order": "none"}, "notes_on_the_results": {"notes": ["Charges from +1 to −5 were calculated, in a supercell of 48 atoms whose images lie 9.5 Å apart. There, at one mean-value k-point, away from Γ, VASP relaxed 42 defect structures with PBEsol, and then, with r²SCAN, the best at each charge that the defect held. A relaxation stops, often at its first step in the second functional, once it is predicted to gain under 4 meV more in the first or 8 meV in the second, and that gain is counted. One that runs out of steps may have up to 50 meV left. The size correction (after Kumagai and Oba) uses a static permittivity of 6.1.", "VASP then ran HSE06 on six of the defect's structures and on the perfect cell, with the atoms held. Those are the states that were stable in r²SCAN or might become so, and the hybrid hasn't tested any other charge. The valence-band top is the perfect cell's highest level, moved by r²SCAN's step from its k-point to the true top, and the gap of 2.9 eV is HSE06's by our DFT code. These values leave out spin–orbit coupling, which narrows the ground state's gap by 0.05 eV.", "As the Fermi level rises through the gap, the defect's charge goes from 0 to −1, then −2, then −3. (0/−1) lies 0.91 eV above the valence-band top and 2.01 eV below the conduction-band bottom. (−1/−2) lies 1.86 eV above the valence-band top and 1.06 eV below the conduction-band bottom. (−2/−3) lies 2.72 eV above the valence-band top and 0.20 eV below the conduction-band bottom. No positive state was found to be stable in the gap (though the crossing (+1/0) lies only 0.25 eV inside the valence band).", "Counting from the valence-band top, the study from r²SCAN's energies, in the same gap, has (+1/0) at 0.50 eV; (0/−1) at 1.21 eV; (−1/−2) at 2.12 eV; (−2/−3) at 2.64 eV.", "At a charge of −3, one Cu atom nearby moves 1.5 Å towards the site, and then has 2 S at 2.18 Å and 3 Cu at 2.52 to 2.64 Å, while one other Cu atom moves 1.4 Å towards the site. At a charge of −2, with one unpaired electron and 87% of the atoms' spin on four S and three Cu, its 4 nearest S (at first 2.31 Å away) move by under 0.05 Å on average, and its 6 nearest Cu (at first 2.75 Å away) move about 0.2 Å inwards. At a charge of −1, with two unpaired electrons and 90% of the atoms' spin on three S and five Cu, its 4 nearest S (at first 2.31 Å away) move about 0.05 Å inwards, and its 6 nearest Cu (at first 2.75 Å away) move about 0.2 Å inwards. At a charge of 0, with one unpaired electron and 65% of the atoms' spin on one S and three Cu, its 4 nearest S (at first 2.31 Å away) move about 0.1 Å inwards, and its 6 nearest Cu (at first 2.75 Å away) move about 0.2 Å inwards.", "At a charge of −3 or above, the vacancy's holes can bond the anions around it in many ways. So further starting structures brought those anions together, or moved one towards the empty site. The most promising new structures, if any, were also relaxed in r²SCAN, and count where it finds them clearly lower. A still lower one isn't ruled out. That near the conduction-band bottom, and at so high a charge, (−2/−3) may not lie in the gap at all, given the error of the correction for the cell's size. Not every starting structure settled in the search for a distortion that traps a hole at a charge of −3, so a lower state at a charge of −2 may have been missed.", "The study in r²SCAN has these doubts, which the hybrid hasn't tested. With the Fermi level at the conduction-band bottom, Cu on Ta's site and a distant vacancy of Cu together cost 1.7 eV less, so there this vacancy may turn into such a pair.", "HSE06 often makes so wide a gap too narrow, by a few tenths of an eV or, in the widest, by over 2 eV, so levels may lie further from one edge or both than is given, and one just inside the true gap may be missed."], "on_the_method": {"known_error": "This sort of defect wasn't checked systematically, but donors' levels deeper than 0.1 eV were 0.3 eV from measured ones on average, and anion vacancies' 0.5 eV."}}, "run_times": {"this_property": ["Our DFT code, r²SCAN single point (8 atoms, 54 k-points): 5 s on 4 vCPUs (AMD EPYC 9R45).", "Our DFT code, HSE06 single point with band energies (8 atoms, 54 k-points, bands at 4 k-points): 18 s on 16 vCPUs (AMD EPYC).", "Our DFT code, r²SCAN single point with band energies (8 atoms, 108 k-points, bands at 4 k-points): 3 s on 4 vCPUs (AMD EPYC).", "Our DFT code, r²SCAN DFPT Γ-point phonons, permittivity and Born charges with their ground state (8 atoms, 5×5×5 k-mesh, further k-points of its own for the field's response): 19 s on 16 vCPUs (AMD EPYC).", "pydefect, finite-size charge corrections, 58 runs: 2 to 3 s each on 4 vCPUs, summing to 1.9 min.", "Its runs, timed or not, include those on the perfect crystal, and the semilocal search for the defect's structures."]}}